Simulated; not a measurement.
{"formula": "LaZr9O20", "space_group": "P1", "property": "effective masses", "method": {"name": "r²SCAN without spin–orbit coupling or phonons, as the bare bands' conductivity masses, averaged over each edge's carriers at 300 K", "program": "The DFT code and BoltzTraP2 26.3.1", "known_error": "We have no test on magnets or on bands as narrow as its electrons' and holes', whose masses depend strongly on the functional, and whose real carriers often hop as small polarons."}, "notes": ["A carrier's mass is the harmonic mean over directions.", "The distance to the next band is the least at one k-point, among the states within 0.1 eV of the edge.", "A density-of-states mass is that of one band with both spins which would hold as many carriers.", "The moments are held in their order, which a real crystal may have lost at 300 K. Another order, even of nearly the same energy, can halve or double a heavy mass.", "The calculated cell is nearly 5 copies of a smaller one. That folds the bands, so the next band can be the same one, brought from another wavevector.", "The remaining notes are on the crystal's structure and ground state.", "Where the moments lie on non-metals, the gap in r²SCAN can be far narrower than a hybrid functional's.", "r²SCAN can choose the wrong magnetic order, or give one to a crystal that really has none."], "caution": "Some of these results are doubtful; see the notes after them.", "values": {"electron_mass_mₑ": 11, "electron_masses_by_direction_mₑ": {"at 6° from [1−10]": 5.3, "at 13° from [111]": 21, "at 4° from [11−1]": 34}, "electron_density_of_states_mass_mₑ": 5.3, "effective_density_of_conduction_states_at_300_K_per_cm3": 3.1e+20, "distance_to_the_next_conduction_band_of_its_spin_eV": 3.05, "distance_to_the_conduction_bottom_of_the_other_spin_eV": 3.11, "hole_mass_mₑ": 9.1, "hole_masses_by_direction_mₑ": {"at 22° from a": 6.5, "at 24° from [1−11]": 9.0, "at 18° from [1−1−1]": 16}, "hole_density_of_states_mass_mₑ": 9.1, "effective_density_of_valence_states_at_300_K_per_cm3": 6.9e+20, "distance_to_the_next_valence_band_of_its_spin_eV": 0.09, "distance_to_the_valence_top_of_the_other_spin_eV": 0.02}, "structure": {"cell": {"a": 6.369, "b": 7.333, "c": 8.425, "alpha": 75.19, "beta": 77.26, "gamma": 71.09}, "sites": [["La", "1a", -0.0005, -0.0017, 0.0002], ["Zr", "1a", 0.1982, 0.3097, 0.6034], ["Zr", "1a", 0.2042, 0.8151, 0.6034], ["Zr", "1a", 0.3876, 0.1026, 0.2209], ["Zr", "1a", 0.4182, 0.6161, 0.2086], ["Zr", "1a", 0.5881, 0.9139, 0.8062], ["Zr", "1a", 0.6098, 0.4273, 0.7934], ["Zr", "1a", 0.794, 0.7022, 0.4175], ["Zr", "1a", 0.804, 0.2099, 0.4014], ["Zr", "1a", 0.9769, 0.5021, 0.0102], ["O", "1a", 0.0221, 0.2074, 0.1708], ["O", "1a", 0.133, 0.5645, 0.4226], ["O", "1a", 0.1518, 0.6472, 0.0929], ["O", "1a", 0.1806, 0.1349, 0.4433], ["O", "1a", 0.2421, 0.9838, 0.7498], ["O", "1a", 0.3171, 0.5166, 0.6894], ["O", "1a", 0.3432, 0.3542, 0.0059], ["O", "1a", 0.3996, 0.9186, 0.052], ["O", "1a", 0.4083, 0.7928, 0.3716], ["O", "1a", 0.5124, 0.3152, 0.283], ["O", "1a", 0.5332, 0.1593, 0.6024], ["O", "1a", 0.5982, 0.7265, 0.6439], ["O", "1a", 0.6222, 0.5825, 0.9652], ["O", "1a", 0.6679, 0.1326, 0.8807], ["O", "1a", 0.7227, 0.9593, 0.2451], ["O", "1a", 0.7698, 0.547, 0.2409], ["O", "1a", 0.8138, 0.3868, 0.5571], ["O", "1a", 0.9165, 0.9131, 0.5008], ["O", "1a", 0.9274, 0.7721, 0.8309], ["O", "1a", 0.9814, 0.3438, 0.8278]], "relaxed_in": "r²SCAN", "starting_structure": "a calculated one from the Alexandria database"}, "ground_state": {"method": "r²SCAN", "program": "dft", "energy_above_hull_meV_per_atom": 80, "magnetic_order": "ferromagnetic", "kind_of_order_is_decided_in_this_method": false}, "notes_on_the_results": {"notes": ["The gap of these bands, 1.09 eV, is well under HSE06's, 2.27, so their edges may be other states than the real ones, or have other shapes.", "The remaining notes are on the crystal's structure and ground state.", "Learned potentials relaxed some other structures of this formula and put them higher, and DFT didn't calculate them, so one may still be lower.", "The magnetic order is undecided, since the lowest states are too close to rank with confidence.", "The gap depends on the order: in r²SCAN and on the same k-points, another state, with opposed spins and no net moment, has a gap that is 0.07 eV wider."]}, "run_times": {"this_property": ["r²SCAN single point with band energies, 5 runs (30 atoms, 120 k-points, spin-polarised): from 93 s (bands at 47 k-points) to 3.9 min (bands at 320 k-points) on 16 vCPUs (AMD EPYC), summing to 14 min.", "BoltzTraP2, band interpolation and Boltzmann transport (30 atoms, 15 bands, 398 irreducible k-points): 9 s on 4 vCPUs (Intel Xeon).", "Together these used 3.9 vCPU-hours."]}}